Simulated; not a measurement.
{"formula": "Tl3YSc2Se6", "space_group": "C2/m", "property": "orbital make-up of the electronic states", "method": {"name": "r²SCAN+rVV10, with Löwdin's projections of the states", "program": "our DFT code", "known_error": "In our tests on 61 crystals, our DFT code and VASP agreed within 0.05 eV on a centre and 1 point on a share nine times in ten, but another choice of orbitals often changes a share by 10 to 60% of itself, and typically moves a centre by 0.1 eV, or by 0.3 for an early metal's d and 0.7 for a metal's p."}, "notes": ["Our DFT code projects the states on free atoms' orbitals, made orthogonal by Löwdin's method, and our own script averages over energy, so counts and shares are approximate.", "A shell's centre is the mean energy of the middle 80% of its filled states, over all its element's atoms, and its marks are the means around their 10% and 90% points. Its count includes its share of the bonds, so a formally empty shell has one too.", "Energies are from the valence-band top, and states are counted down to −17 eV. A shell may have gaps between its marks, so its centre is a mean and needn't be a level. Weight in a distant band can pull a mark far out, and the centre too.", "The shares of the highest filled and the lowest empty state are means over any states that are degenerate with them. Those within 0.3 eV can differ, since a flatter band nearby can outweigh that state.", "The rest of the states lies in shells that aren't named, such as most elements' outer s, or in no orbital, as between the atoms. Most metals' empty p shells aren't projected on, so their neighbours' counts and shares take in part of that weight.", "The d shells of Y and Sc are wide enough to take in part of the neighbours' states, so their weight in the filled states can be too high.", "These states are calculated without spin–orbit coupling, which would split Se 4p and Tl 6p.", "The remaining notes are on the crystal's structure and ground state.", "Without spin–orbit coupling, a narrow gap in r²SCAN+rVV10 of a compound of Sb, Te, Hg or Tl can be too wide as well as too narrow."], "structure": {"cell": {"a": 6.935, "b": 12.003, "c": 8.012, "beta": 106.75}, "sites": [["Tl", "2a", 0, 0, 0], ["Tl", "4g", 0, 0.3374, 0], ["Y", "2d", 0, 0.5, 0.5], ["Sc", "4h", 0, 0.1669, 0.5], ["Se", "4i", 0.2193, 0, 0.6968], ["Se", "8j", 0.24, 0.3268, 0.7005]], "relaxed_in": "r²SCAN+rVV10", "starting_structure": "a calculated one from the Alexandria database"}, "values": {"filled_shells": {"Tl 6s": {"electrons_per_atom": 1.9, "centre_eV": -5.25, "lower_mark_eV": -6.9, "upper_mark_eV": -1.8}, "Tl 6p": {"electrons_per_atom": 1.0, "centre_eV": null, "lower_mark_eV": null, "upper_mark_eV": -2.4}, "Y 4d": {"electrons_per_atom": 1.8, "centre_eV": null, "lower_mark_eV": null, "upper_mark_eV": -1.9}, "Sc 3d": {"electrons_per_atom": 1.6, "centre_eV": null, "lower_mark_eV": null, "upper_mark_eV": -1.9}, "Se 4p": {"electrons_per_atom": 4.7, "centre_eV": -2.94, "lower_mark_eV": -4.8, "upper_mark_eV": -1.6}}, "shares_within_0.3_eV_of_the_valence_band_top_percent": {"Se 4p": 76, "Tl 6s": 20, "Sc 3d": 2, "Tl 6p": 1, "the rest": 2}, "shares_within_0.3_eV_of_the_conduction_band_bottom_percent": {"Sc 3d": 52, "Tl 6p": 19, "Y 4d": 13, "Se 4p": 8, "Tl 6s": 1, "the rest": 9}, "shares_of_the_highest_filled_state_percent": {"Se 4p": 78, "Tl 6s": 21, "the rest": 1}, "shares_of_the_lowest_empty_state_percent": {"Sc 3d": 67, "Y 4d": 19, "Se 4p": 4, "Tl 6p": 4, "the rest": 6}}, "ground_state": {"method": "r²SCAN+rVV10", "program": "our DFT code", "energy_above_hull_meV_per_atom": 6, "magnetic_order": "none"}, "notes_on_the_results": {"notes": ["Part of Tl 6p lies far down, among the s bands, which pull its lower mark down to −13.2 eV, and can pull its centre too, which comes out at −5.52 eV, so neither is given as a value.", "Part of Y 4d lies far down, among the s bands, which pull its lower mark down to −12.2 eV, and can pull its centre too, which comes out at −4.00 eV, so neither is given as a value.", "Part of Sc 3d lies far down, among the s bands, which pull its lower mark down to −8.8 eV, and can pull its centre too, which comes out at −3.06 eV, so neither is given as a value."]}, "run_times": {"this_property": ["Our DFT code, r²SCAN+rVV10 single point with density of states (12 atoms, 100 k-points, 800-point k-mesh for the density of states): 57 s on 16 vCPUs (Intel Xeon)."]}}